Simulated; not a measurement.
{"formula": "Cu2O", "space_group": "I4_1/amd", "property": "lattice thermal conductivity", "of": {"temperature_K": 600}, "method": {"name": "the phonons' Boltzmann equation with three-phonon, four-phonon and isotope scattering, and wave-like tunnelling between branches, on forces from r²SCAN", "program": "The DFT code, phono3py 4.13 and FourPhonon 1.3, with our own scripts for the force constants", "known_error": "In our tests near 300 K, some in PBEsol, crystals that were too anharmonic for this method or had imaginary modes came out at 0.3 to 4 times the measured value."}, "notes": ["Wavevectors q are in the reciprocal axes of the conventional cell.", "The remaining notes are on the crystal's structure and ground state.", "r²SCAN binds monovalent Cu in oxides too weakly against divalent Cu and the metal, by about 0.1 eV for each Cu atom in our test against measurement. So it makes Cu₂O unstable against CuO and Cu, though the real one is stable.", "r²SCAN puts Cu's and Ag's filled d levels too high, so such a compound's gap is typically 0.8 to 1.5 eV too narrow, and can close."], "caution": "Some of these results are doubtful; see the notes after them.", "values": {"conductivity_W_per_m_K": null}, "structure": {"origin_choice": 2, "cell": {"a": 3.702, "c": 10.151}, "sites": [["Cu", "8e", 0, 0.25, 0.1538], ["O", "4a", 0, 0.75, 0.125]], "relaxed_in": "r²SCAN", "starting_structure": "a calculated one from the Open Quantum Materials Database"}, "ground_state": {"method": "r²SCAN", "program": "dft", "energy_above_hull_meV_per_atom": 126, "magnetic_order": "none"}, "notes_on_the_results": {"notes": ["The conductivity isn't settled, since in displacements as large as thermal motion's at 600 K the cubic forces are 32.6% of the harmonic ones, and we trust force constants of the lattice at rest only up to 30%. The fitted force constants give no imaginary phonon.", "Its phonons' widths are on average 19.9% of their frequencies, counting none as over 100%, where we trust this perturbation theory only up to 8%. Without four-phonon scattering, whose calculated rates are unsure once they are so high, the mean width would be 9.9%. The solution itself came to 1.32 W/(m K), as a mean over directions. That and the figures below may be far off, and count as no values. In our tests, crystals that were too anharmonic mostly came out at 0.4 to 0.9 times their measured conductivities, but CuI at 4 times. The force constants were fitted to the forces in 108 randomly displaced supercells, with Born charges found by perturbation theory with r²SCAN.", "By direction, the solution came to 1.77 W/(m K) in the plane of a and b, and 0.43 along c.", "The heat capacity is 3.41 MJ/(m³ K). In displacements as large as classical thermal motion's, the cubic forces are 33% of the harmonic ones. The strongest bonds set that figure, which says little of a loosely held atom. Over all the modes, most of which carry little heat, the phonons' widths are on average 19.9% of their frequencies, and would be 9.9% without four-phonon scattering. Four-phonon collisions make 37% of the scattering of those that carry the heat.", "Half of the heat is carried by phonons below 133 cm⁻¹, and nine tenths below 299, in a spectrum that reaches 658 and whose widest gap runs from 332 to 562. Half is carried by free paths of over 0.68 nm, in modes that hold 7.6% of the heat capacity. Half is carried by phonons that are faster than 2.9 km/s, and half by those that live longer than 0.25 ps. These medians follow whichever modes still carry the heat, so more scattering can raise them. Those figures are of the mean over directions. In the worst one, half of the heat is carried by modes that hold 0.17% of the heat capacity, and the carriers' velocities have a median component that way of 1.4 km/s, and their lifetimes a median of 2.7 ps. In the best, those are 3.5%, 2.7 km/s and 0.20 ps.", "By frequency, in steps of 100 cm⁻¹ from zero, the shares of the heat are 44, 17, 29, 4, 0 and 3%, with 3% above 600. By branch, counted from the lowest at each wavevector, the first 6 carry 16, 11, 9, 5, 1 and 1%, and the other 12 together 55%.", "These are the 8 modes with the largest shares of the heat on this mesh of 2,250 wavevectors, each with its number of equivalent wavevectors, its frequency, speed and lifetime, and their joint share: branch 1 at q = (1/15, 0, 1/5), ×8, 15 cm⁻¹, 2.1 km/s, 9.8 ps, 1.6%; branch 2 at q = (1/15, 0, 0), ×4, 14 cm⁻¹, 2.2 km/s, 13 ps, 1.4%; branch 2 at q = (1/15, 0, 1/5), ×8, 17 cm⁻¹, 2.2 km/s, 7.1 ps, 1.3%; branch 3 at q = (1/15, 0, 1/5), ×8, 41 cm⁻¹, 5.2 km/s, 1.1 ps, 1.1%; branch 4 at q = (1/15, 1/15, 1/5), ×8, 50 cm⁻¹, 4.9 km/s, 1.4 ps, 1.1%; branch 3 at q = (0, 0, 1/5), ×2, 20 cm⁻¹, 3.0 km/s, 10 ps, 1.1%; branch 3 at q = (1/15, 0, 0), ×4, 40 cm⁻¹, 6.0 km/s, 1.2 ps, 0.9%; branch 1 at q = (1/15, 1/15, 1/5), ×8, 18 cm⁻¹, 2.0 km/s, 6.3 ps, 0.8%. The modes nearest Γ also stand for the longer waves that the mesh misses, so their shares, and those of the lowest frequencies, depend on the mesh. The four-phonon rates are sampled at random, so the lifetime and share of a mode that is scattered mostly that way can be far off.", "It would be 75% higher without four-phonon scattering, the same with one isotope of each element, and 2% lower by relaxation times, which treat every collision as resisting the flow. The rise without four-phonon scattering is more than those collisions' share suggests, partly since it rests on modes with little other scattering, which are sampled coarsely. Tunnelling between modes gives 32% of it, or 0.42 W/(m K), which is left out of the shares of the heat above. Our own correction for the longest sound waves, which phono3py's mesh samples poorly, gives 3% of the conductivity. In grains of 100 nm, whose walls scatter every phonon, it is 1.29 W/(m K), or 98% as much. That includes 0.42 W/(m K) of tunnelling, which was calculated again with the walls' scattering added to the modes' widths. Of the heat in those grains, tunnelling aside, half is carried below 141 cm⁻¹ and nine tenths below 300, and the lowest three branches carry 35%. With tunnelling, the conductivity within such a grain is 1.73 W/(m K) along a, 1.73 along b and 0.39 along c. Tunnelling isn't calculated again for the mean values without four-phonon scattering and with one isotope of each element, but is held at 0.42 W/(m K).", "By the fitted force constants, the lowest optical mode at Γ is 53 cm⁻¹, moving the atoms mostly along c, with 100% of its kinetic energy on Cu; and the lowest mode of the waves that double the cell, at the zone-boundary point q = (0, 0, 1), is 19 cm⁻¹, moving the atoms mostly perpendicular to c, with 91% of its kinetic energy on Cu. Under 40 cm⁻¹ the fit can be off by tens of cm⁻¹, and can hide a weak instability. A mode can be low because its atoms are heavy, so these shares needn't show which atom is held most loosely.", "At 600 K its phonons are strongly damped. Heat then also shifts their frequencies, which is left out, and can change the value by a third or more.", "A separate calculation of its harmonic spectrum, by frozen waves, found no imaginary mode at its own wavevectors.", "The remaining notes are on the crystal's structure and ground state.", "The crystal's relaxation began in space group P4_32_12 with 12 atoms in the primitive cell, and ended within 0.03 Å of the higher symmetry of space group I4_1/amd.", "Another structure of this formula, a measured one (COD 9007497) in space group Pn-3m, lies 100 meV per atom below the crystal."]}, "run_times": {"this_property": ["Drawing of randomly displaced supercells: 1 s on 4 vCPUs (AMD EPYC).", "r²SCAN single point, 110 runs: from 11 s (18 atoms, 100 k-points) to 38 s (30 atoms, 120 k-points) on 16 vCPUs, summing to 33 min.", "r²SCAN single point, 2 runs (18 atoms, 75 k-points): 26 to 27 s each on 4 vCPUs (AMD EPYC).", "r²SCAN DFPT permittivity and Born charges with their ground state (6 atoms, 576 k-points, 1,944-point k-mesh for the density and further k-points of its own for the field's response): 45 s on 16 vCPUs (AMD EPYC).", "phono3py and FourPhonon, phonon Boltzmann transport with three-phonon scattering and randomly sampled four-phonon processes, after a fit of force constants to given forces (6 atoms, 2,250 three-phonon q-points): 2.6 min on 16 vCPUs (Intel Xeon).", "Together these used 9.8 vCPU-hours."]}}